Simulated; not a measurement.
{"formula": "ErAl3(BO3)4", "space_group": "R32", "property": "dielectric response", "method": {"name": "r²SCAN perturbation theory, at 0 K", "program": "our DFT code", "known_error": "In our tests against measurements, in r²SCAN, electronic permittivities of main-group and closed-shell compounds were typically 4% too high (65 crystals), and static ones under 20 were 4% off (85, mostly measured at room temperature); in oxides with 4f in the core, three electronic ones were within 7% and four static ones under 30 were 1 to 22% off."}, "notes": ["The indices and the reflectance, at normal incidence, hold well below the gap and above the vibrations, and the polarisability is by Clausius and Mossotti's relation. A single permittivity is a mean over directions, and the single index and the reflectance follow from the mean electronic permittivity. The principal indices are listed lowest first, and the birefringence is their spread.", "Tensors have x along a and y in the plane of a and b, and a Born tensor is that of the atom at its site's listed position, with a row for each direction of the field. An element's sites are numbered in the structure's order.", "The listed frequencies are harmonic, at Γ and transverse, with each degenerate set given once. Stability away from Γ wasn't calculated.", "The static permittivity is for a cell that keeps its shape, so it leaves out any part from a piezoelectric strain.", "The remaining notes are on the crystal's structure and ground state.", "Er is calculated as trivalent, with its 4f electrons held in the core, so their moment and levels are left out. Its PAW file is pslibrary's, regenerated with an added f projector that was set by agreement with VASP.", "The gap in r²SCAN is usually too narrow, but the 4f levels that are left out, above all Pr's and Tb's, can really lie inside a wide gap, and make the real one narrower still."], "values": {"static_permittivity": 9.98, "electronic_permittivity": 3.07, "ionic_permittivity": 6.91, "refractive_index": 1.75, "principal_refractive_indices": [1.704, 1.777, 1.777], "birefringence": 0.073, "reflectance_below_the_gap": 0.075, "electronic_polarisability_Å3_per_formula_unit": 17.4, "static_permittivity_tensor": [[9.66, 0, 0], [0, 9.66, 0], [0, 0, 10.6]], "electronic_permittivity_tensor": [[3.16, 0, 0], [0, 3.16, 0], [0, 0, 2.9]], "born_charges_e": [{"site": "Er", "mean": 3.76, "tensor": [[3.8, 0, 0], [0, 3.8, 0], [0, 0, 3.68]]}, {"site": "Al", "mean": 3.2, "tensor": [[3.18, 0, 0], [0, 3.25, 0.06], [0, 0.08, 3.17]]}, {"site": "B1", "mean": 2.27, "tensor": [[2.84, 0, 0], [0, 2.84, 0], [0, 0, 1.13]]}, {"site": "B2", "mean": 2.22, "tensor": [[2.51, 0, 0], [0, 2.93, 0.13], [0, -0.05, 1.21]]}, {"site": "O1", "mean": -1.85, "tensor": [[-2.5, 0, 0], [0, -1.62, -0.12], [0, -0.07, -1.42]]}, {"site": "O2", "mean": -1.82, "tensor": [[-2.57, 0, 0], [0, -1.43, -0.25], [0, -0.2, -1.45]]}, {"site": "O3", "mean": -1.88, "tensor": [[-2.45, 0.08, -0.11], [0.09, -1.64, -0.33], [-0.08, -0.34, -1.56]]}], "infrared_active_frequencies_cm-1": [74, 104, 220, 231, 237, 261, 294, 305, 327, 341, 376, 383, 397, 423, 463, 487, 495, 498, 533, 613, 666, 678, 679, 709, 757, 770, 997, 1268, 1302, 1330, 1347], "permittivity_that_each_adds": [1.24, 1.56, 0.01, 0.01, 0.03, 0.02, 0.28, 0.03, 0.06, 0.29, 0.37, 0.4, 0.02, 0.06, 0.12, 0.0, 0.07, 1.35, 0.03, 0.02, 0.02, 0.3, 0.0, 0.02, 0.04, 0.05, 0.01, 0.32, 0.05, 0.0, 0.13], "other_optical_frequencies_cm-1": [265, 396, 559, 674, 975, 1023, 1314], "highest_polar_longitudinal_frequency_cm-1": 1467}, "structure": {"cell": {"a": 9.269, "c": 7.2}, "sites": [["Er", "3a", 0, 0, 0], ["Al", "9d", 0.5556, 0, 0], ["B", "3b", 0, 0, 0.5], ["B", "9e", 0.4435, 0, 0.5], ["O", "9e", 0.5918, 0, 0.5], ["O", "9e", 0.8512, 0, 0.5], ["O", "18f", 0.0328, 0.2159, 0.1867]], "relaxed_in": "r²SCAN", "starting_structure": "a measured one from the Crystallography Open Database"}, "ground_state": {"method": "r²SCAN", "program": "our DFT code", "energy_above_hull_meV_per_atom": 0, "magnetic_order_without_4f_moments": "none"}, "notes_on_the_results": {"notes": ["Of the 6.91 that the ions add to the mean permittivity, 1.56 comes from the vibration at 104 cm⁻¹ (kinetic energy 56% Er, 29% O and 10% Al), 1.35 from that at 498 cm⁻¹ (52% Al and 45% O) and 1.24 from that at 74 cm⁻¹ (45% Er and 44% O). The polar vibrations' mean frequency, weighted by what each adds and taken over inverse squares, is 133 cm⁻¹.", "The lowest optical vibration's kinetic energy is 45% Er and 44% O, and the highest one's 72% B and 28% O."]}, "run_times": {"this_property": ["Our DFT code, r²SCAN DFPT Γ-point phonons, permittivity and Born charges with their ground state (20 atoms, 4×4×4 k-mesh): 4.9 min on 16 vCPUs (AMD EPYC)."]}}